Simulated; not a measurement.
{"formula": "C3H8MnN2O6", "space_group": "Pna2_1", "property": "magnetic ground state among collinear orders", "method": {"name": "r²SCAN+U+rVV10 (U = 1.7 eV on Mn)", "program": "dft", "known_error": "On oxides and halides with a U in our tests, it told rightly whether a magnet has a net moment or is an antiferromagnet in 158 of 184, missed measured ordered moments by 0.3 μB on average, and gave an order to 10 of 11 that really have none. Its competing phases and elements may have used any of our builds. Put on one zero, their energies agreed within 0.13 meV per atom in nine of ten, but about one magnetic run in fifty ended in another state."}, "notes": ["The moments are spins alone, and a site's is that within a sphere whose radius is about 0.4 of its atom's shortest bond.", "In our tests on oxides of divalent Mn or Ni, the gap in r²SCAN with a U was mostly too narrow, by up to 1.8 eV."], "caution": "Some of these results are doubtful; see the notes after them.", "values": {"magnetic_order": "antiferromagnetic", "kind_of_order_is_decided_in_this_method": true, "net_moment_μB_per_formula_unit": 0.0, "site_moments_μB": {"Mn": [4.28, -4.28]}, "list_of_orders": [{"order": "the ground state's order (spins opposed in all of the Mn–Mn pairs at 5.83 Å, all at 5.87 Å and all at 5.89 Å)", "energy_meV_per_magnetic_atom": -3.2}, {"order": "spins opposed in half of the Mn–Mn pairs at 5.83 Å, all at 5.87 Å and all at 5.89 Å", "energy_meV_per_magnetic_atom": -2.6}, {"order": "spins opposed in all of the Mn–Mn pairs at 5.83 Å, half at 5.87 Å and half at 5.89 Å", "energy_meV_per_magnetic_atom": -2.1}, {"order": "spins opposed in none of the Mn–Mn pairs at 5.83 Å, all at 5.87 Å and all at 5.89 Å", "energy_meV_per_magnetic_atom": -2.1}, {"order": "parallel spins", "energy_meV_per_magnetic_atom": 0}]}, "structure": {"cell": {"a": 8.764, "b": 7.828, "c": 11.585}, "sites": [["N", "4a", 0.0589, 0.0053, 0], ["N", "4a", 0.0917, 0.0023, 0.449], ["H", "4a", 0.0471, 0.5663, 0.9823], ["H", "4a", 0.0707, 0.1254, 0.0377], ["H", "4a", 0.0846, 0.1002, 0.3911], ["H", "4a", 0.0698, 0.9114, 0.0625], ["H", "4a", 0.099, 0.8919, 0.4023], ["H", "4a", 0.144, 0.9872, 0.9386], ["H", "4a", 0.1606, 0.1868, 0.7207], ["H", "4a", 0.226, 0.7376, 0.685], ["Mn", "4a", 0.0354, 0.5009, 0.2307], ["C", "4a", 0.0418, 0.4259, 0.9802], ["C", "4a", 0.1778, 0.796, 0.7634], ["C", "4a", 0.2362, 0.2811, 0.6794], ["O", "4a", 0.0158, 0.3537, 0.8855], ["O", "4a", 0.0623, 0.3469, 0.074], ["O", "4a", 0.0595, 0.7313, 0.806], ["O", "4a", 0.1282, 0.7357, 0.1579], ["O", "4a", 0.1842, 0.4265, 0.6571], ["O", "4a", 0.2544, 0.4244, 0.305]], "relaxed_in": "r²SCAN+U+rVV10 (U = 1.7 eV on Mn)", "starting_structure": "a measured one from the Crystallography Open Database"}, "ground_state": {"method": "r²SCAN+U+rVV10", "program": "dft", "energy_above_hull_meV_per_atom": 177}, "notes_on_the_results": {"notes": ["By their coarse meshes of k-points, the list's energies can be several meV off.", "Spins are opposed in all of the Mn–Mn pairs at 5.83 Å and in all at 5.87 Å. The spins form alternating (101) layers, 3.5 Å apart.", "This is the lowest state found from 11 collinear starts. The list's distances and energies, per Mn, are from rougher runs with fewer k-points, on the structure relaxed from parallel spins. With the full k-points, and relaxed only where that promised a gain, this state lies 3.2 meV per Mn below parallel spins. Relaxing this order promised next to no gain, so its structure is the one to which the parallel start relaxed. In rougher runs, whose k-points may differ, another magnetic order lies only 2.1 meV per Mn above the one that is given, and has a gap in r²SCAN+U+rVV10 that is about 0.4 eV narrower. The list leaves out further states, from −1.7 up."]}}